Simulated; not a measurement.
{"formula": "CeBr2Cl", "space_group": "P2_1/m", "property": "Bader charges", "method": {"name": "r²SCAN+U (U = 1 eV on Ce), with Bader's analysis of the density", "program": "our DFT code", "known_error": "In our tests on over 100 crystals, our DFT code's and VASP's mean charges of an element differed by 0.01 e in the median, and by about 0.3 e at most, in perchlorates, where our DFT code's match a calculation with all the electrons."}, "notes": ["A Bader charge is not an oxidation state: in a salt it's usually smaller, and in an alloy it also counts how the atoms share the space.", "Our own script averages the atoms' charges, and gives any maximum of the density on a bond between two like atoms of a non-metal or metalloid to those atoms.", "The remaining notes are on the crystal's structure and ground state.", "In our tests on UO₂, CeO₂ and CeF₃, the gap in r²SCAN+U was about 1 to 3 eV too narrow (against the measured gaps in Chen and Kaltsoyannis, J. Phys. Chem. C 126, 11426, 2022; Lukens et al., Chemical Science, 2023; and Itoh et al., Journal of Luminescence, 2009).", "r²SCAN+U can choose the wrong magnetic order, or give one to a crystal that really has none."], "caution": "The crystal's structure or ground state is in some doubt; see the notes after the results.", "structure": {"cell": {"a": 7.665, "b": 4.393, "c": 7.854, "beta": 116.83}, "sites": [["Ce", "2e", 0.1632, 0.25, 0.3329], ["Br", "2e", 0.1216, 0.25, 0.9094], ["Br", "2e", 0.5757, 0.25, 0.7039], ["Cl", "2e", 0.8186, 0.25, 0.4144]], "relaxed_in": "r²SCAN+U (U = 1 eV on Ce)", "starting_structure": "a calculated one from the Open Quantum Materials Database"}, "values": {"mean_charges_e": {"Ce": 2.05, "Br": -0.67, "Cl": -0.72}, "mean_basin_volumes_Å3": {"Ce": 19.8, "Br": 33.6, "Cl": 26.9}}, "ground_state": {"method": "r²SCAN+U", "program": "our DFT code", "energy_above_hull_meV_per_atom": 0, "magnetic_order": "ferromagnetic", "kind_of_order_is_decided_in_this_method": false}, "notes_on_the_results": {"notes": ["The basins leave out 4% of the cell, where the density is under 0.001 electrons per bohr³.", "The remaining notes are on the crystal's structure and ground state.", "The magnetic order is undecided, since the lowest states are too close to rank with confidence.", "The gap depends on the order: in r²SCAN+U and on the same k-points, another state, with opposed spins and no net moment, has a gap that is 0.08 eV wider."]}, "run_times": {"this_property": ["Our DFT code, r²SCAN+U single point with Bader charges (8 atoms, 180 k-points, spin-polarised): 2.2 min on 16 vCPUs (Intel Xeon)."]}}